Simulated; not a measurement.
{"formula": "PdSe2", "space_group": "Pa-3", "property": "electric field gradients and quadrupole couplings", "method": {"name": "r²SCAN", "program": "dft", "known_error": "In our tests on 74 crystals, 83 quadrupole couplings of various elements lay typically 10% from the measured ones, and within 25% four times in five, though small ones can be far off."}, "notes": ["The gradients are for atoms at rest. Vzz is the tensor's principal value of largest size."], "caution": "The crystal's structure or ground state is in some doubt; see the notes after the results.", "values": {"sites": {"Pd": {"Vzz_1e21_V_per_m2": null}, "Se": {"Vzz_1e21_V_per_m2": 31.7, "asymmetry": 0.0, "Vzz_axis": "along ⟨111⟩ (towards a neighbouring Se)"}}}, "structure": {"cell": {"a": 6.237}, "sites": [["Pd", "4a", 0, 0, 0], ["Se", "8c", 0.3893, 0.3893, 0.3893]], "relaxed_in": "r²SCAN", "starting_structure": "a calculated one from the Materials Cloud three-dimensional crystals database, as copied in the data set Massive Atomic Diversity"}, "ground_state": {"method": "r²SCAN", "program": "dft", "energy_above_hull_meV_per_atom": 43, "magnetic_order": "none"}, "notes_on_the_results": {"notes": ["In 10²¹ V/m², Vzz comes out as −0.37 (asymmetry 0.00) at Pd. That isn't given as a value, since it's what is left of large parts that cancel, on which our codes have disagreed.", "By Löwdin's projections, Se's p orbital along the axis of Vzz holds 1.11 electrons, and the two across it 1.55 each on average. These counts move charge from anions to cations, so they compare only between sites with like neighbours, and to about 0.03 electron. They can explain a change of tens of percent in a gradient, but no smaller one.", "The remaining notes are on the crystal's structure and ground state.", "The crystal lies 43 meV per atom above another structure of this formula, a measured one (COD 1539273) in space group Pbca."]}, "run_times": {"this_property": ["r²SCAN single point with electric field gradients (12 atoms, 864 k-points): 6 s on 16 vCPUs (AMD EPYC).", "r²SCAN single point with electric field gradients (12 atoms, 432 k-points): 22 s on 4 vCPUs (Intel Xeon).", "r²SCAN single point (12 atoms, 432 k-points): 24 s on 4 vCPUs (Intel Xeon).", "Together these used 4.7 vCPU-minutes."]}}